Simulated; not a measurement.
{"formula": "Cs2CdSn3Se8", "space_group": "P2_12_12_1", "property": "relaxed structure and ground state", "method": {"name": "r²SCAN0", "program": "dft", "in_general": "The crystal is relaxed with density functional theory in a plane-wave PAW code, using r²SCAN0, a hybrid of r²SCAN with a quarter of exact exchange, with spin. DFT starts from a learned potential's guess (PET-MAD or PET-OMat) where that lies near the starting structure, and from the starting structure too where the guess goes far. A few collinear magnetic orders are tried wherever a moment survives, and the relaxation keeps the starting symmetry unless such an order lowers it. All this is at 0 K, for perfectly ordered crystals, without zero-point energy, spin–orbit coupling, a Hubbard U or long-range dispersion forces. Here r²SCAN relaxes each crystal first and searches its magnetic orders. r²SCAN0 then relaxes it again on a coarser k-mesh, and its energy is corrected to the usual mesh by the change that r²SCAN shows between the two. In HSE06, where we tested it, that leaves an error of about 2 meV per atom in an insulator, and up to 20 in a metal. Where both functionals give a crystal no moments and a gap of over 0.15 eV, and r²SCAN shows that the coarser mesh displaces its structure, that is corrected in the same way.", "caveats": ["Here k is in the reciprocal axes of the conventional cell. r²SCAN0 is meant for wide gaps. In our tests, those that it put under 5 eV were 0.8 eV too wide on average."]}, "structure": {"cell": {"a": 8.028, "b": 13.186, "c": 18.66}, "sites": [["Cs", "4a", 0.2446, 0.1952, 0.1563], ["Cs", "4a", 0.2504, 0.8711, 0.0521], ["Cd", "4a", 0.021, 0.9991, 0.3476], ["Sn", "4a", 0.0132, 0.4778, 0.6528], ["Sn", "4a", 0.2336, 0.4346, 0.9843], ["Sn", "4a", 0.2343, 0.448, 0.3213], ["Se", "4a", 0.0023, 0.1069, 0.9506], ["Se", "4a", 0.0057, 0.099, 0.7392], ["Se", "4a", 0.0237, 0.8814, 0.2321], ["Se", "4a", 0.0299, 0.8771, 0.4613], ["Se", "4a", 0.2323, 0.627, 0.156], ["Se", "4a", 0.2364, 0.6218, 0.9493], ["Se", "4a", 0.2353, 0.8664, 0.8508], ["Se", "4a", 0.2352, 0.6351, 0.3573]], "relaxed_in": "r²SCAN0", "starting_structure": "a measured one from the Crystallography Open Database", "before_relaxation": {"space_group": "P2_12_12_1", "cell": {"a": 7.934, "b": 12.734, "c": 18.539}, "sites": [["Cs", "4a", 0.2448, 0.1832, 0.1571], ["Cs", "4a", 0.2498, 0.8736, 0.0512], ["Cd", "4a", 0.0209, 0.9972, 0.3468], ["Sn", "4a", 0.01, 0.4796, 0.6529], ["Sn", "4a", 0.2336, 0.427, 0.9847], ["Sn", "4a", 0.2373, 0.4468, 0.3217], ["Se", "4a", 0.0069, 0.115, 0.9499], ["Se", "4a", 0.0128, 0.1049, 0.7381], ["Se", "4a", 0.0255, 0.8781, 0.2302], ["Se", "4a", 0.0344, 0.8698, 0.4599], ["Se", "4a", 0.2333, 0.6292, 0.1587], ["Se", "4a", 0.2357, 0.6217, 0.9516], ["Se", "4a", 0.2375, 0.8613, 0.8516], ["Se", "4a", 0.241, 0.6423, 0.3559]]}}, "values": {"volume_Å3_per_atom": 35.27, "density_g_per_cm3": 4.59, "formation_energy_eV_per_atom": -0.85, "band_gap_eV": 3.19, "least_direct_gap_eV": 3.19, "magnetic_order": "none"}, "measured": ["Measured at an unlisted temperature: a = 7.934 Å, b = 12.734 Å and c = 18.539 Å (Morris et al., Chemistry of Materials, 2013; COD 4001813). The relaxed volume is 5.5% larger. In the measured cell, the relaxed fractional coordinates put every atom within 0.16 Å of its measured place. One Cs atom's nearest Cs in the measured crystal lies at 4.40 Å, and in the relaxed one those two lie 4.70 Å apart. Either the calculation or the measurement may be at fault, since published coordinates are often much less sure than the cell."], "notes_on_the_results": {"notes": ["Relaxed Cs₂CdSn₃Se₈: space group P2_12_12_1, 56 atoms in the primitive cell, 35.27 Å³ per atom, 4.59 g/cm³", "Neighbours: Cs1 has 9 Se at 3.72 to 4.46 Å [2 more Se at 4.63 to 4.72 Å]. Cs2 has 9 Se at 3.76 to 4.15 Å. Cd has 4 Se (2 at 2.64 and 2 at 2.66 Å) [CdSe₄ tetrahedron, angles 98 to 115°]. Sn1, Sn2 and Sn3 have 4 Se at 2.46 to 2.58 Å [SnSe₄ tetrahedron, angles 96 to 118°]. Se1 and Se6 have 2 Sn at 2.54 to 2.58 Å (84 to 100° apart) and 3 Cs at 3.81 to 4.46 Å. Se2 and Se8 have 2 Sn at 2.53 to 2.58 Å (84 to 98° apart) and 2 Cs at 3.94 to 4.26 Å. Se3 and Se7 have 1 Sn at 2.46 to 2.48 Å, 1 Cd at 2.64 to 2.66 Å (Sn–Se–Cd 97 to 101°) and 2 Cs at 3.72 to 3.87 Å. Se4 has 1 Sn at 2.47 Å, 1 Cd at 2.66 Å (Sn–Se–Cd 97°) and 3 Cs (1 at 3.93, 1 at 4.12 and 1 at 4.17 Å). Se5 has 1 Sn at 2.47 Å, 1 Cd at 2.64 Å (Sn–Se–Cd 106°) and 1 Cs at 3.76 Å. The shortest Sn–Sn distance is 3.42 Å and Cd–Sn 3.82 Å.", "Formation energy: −0.850 eV per atom, from bcc Cs (space group Im-3m), hcp Cd (space group P6_3/mmc), grey Sn (space group Fd-3m) and trigonal Se (space group P3_121).", "Magnetism: no moments.", "r²SCAN had relaxed the crystal to 35.48 Å³ per atom.", "Band gap (r²SCAN0): 3.19 eV, direct, at Γ. The valence bands are as high at a point near k = (0, 0.22, 0), to within 0.01 eV. On this structure r²SCAN's gap is 1.82 eV, and direct. Here k is in the reciprocal axes of the conventional cell. r²SCAN0 is meant for wide gaps. In our tests, those that it put under 5 eV were 0.8 eV too wide on average."]}, "run_times": {"this_calculation": ["The learned potential PET-MAD, first guess at the structure, which DFT may not use (56 atoms): 19 s on 4 vCPUs (AMD EPYC).", "r²SCAN single point, 3 runs (56 atoms): from 52 s (6 k-points, spin-polarised) to 3.8 min (24 k-points) on 16 vCPUs, summing to 5.8 min.", "r²SCAN single point, 2 runs (56 atoms, 2 k-points): 50 to 83 s each on 4 vCPUs (Intel Xeon).", "r²SCAN relaxation, 5 runs (56 atoms): from 60 s (6 k-points, 2 steps) to 5.3 min (24 k-points, 7 steps) on 16 vCPUs, summing to 12 min.", "r²SCAN0 relaxation (56 atoms, 2 k-points, 7 steps): 3.6 min on 32 vCPUs (AMD EPYC).", "r²SCAN0 single point (56 atoms, 2 k-points): 58 s on 32 vCPUs (AMD EPYC).", "r²SCAN single point with band energies, 2 runs (56 atoms, 6 k-points): 2.8 min (bands at 23 k-points) and 4.9 min (bands at 28 k-points) on 16 vCPUs (Intel Xeon).", "r²SCAN0 single point with band energies (56 atoms, 4 k-points, bands at 3 k-points): 7.6 min on 32 vCPUs (AMD EPYC).", "Together these used 13 vCPU-hours."]}}